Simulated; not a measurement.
{"formula": "PbAc3Ga5O14", "space_group": "P321", "property": "electric field gradients and quadrupole couplings", "method": {"name": "r²SCAN", "program": "dft", "known_error": "In our tests on 74 crystals, 83 quadrupole couplings of various elements lay typically 10% from the measured ones, and within 25% four times in five, though small ones can be far off."}, "notes": ["The gradients are for atoms at rest. Vzz is the tensor's principal value of largest size. A coupling is the size of eQVzz/h, for the isotope's tabulated quadrupole moment Q (Stone, IAEA, INDC(NDS)-0833, 2021). A site's number counts its element's sites in the structure's order.", "Spin–orbit coupling is left out, which can move the gradients at and beside Pb. In our tests it moved some heavy elements' by next to nothing, and Bi's in Bi₂Se₃ by over half.", "We haven't compared a gradient at Pb and Ac with measurement, so the known error doesn't cover it.", "The remaining notes are on the crystal's structure and ground state.", "The gap in r²SCAN is typically 20 to 30% too narrow, by our tests."], "caution": "Some of these results are doubtful; see the notes after them.", "structure": {"cell": {"a": 8.468, "c": 5.27}, "sites": [["Pb", "1a", 0, 0, 0], ["Ga", "2d", "1/3", "2/3", 0.4742], ["Ga", "3f", 0.7513, 0, 0.5], ["Ac", "3e", 0.4309, 0, 0], ["O", "2d", "1/3", "2/3", 0.8173], ["O", "6g", 0.0922, 0.2341, 0.7528], ["O", "6g", 0.1531, 0.6938, 0.3146]], "relaxed_in": "r²SCAN", "starting_structure": "a guess, made by putting other elements into another crystal's structure, and relaxing or resizing it with learned potentials"}, "values": {"sites": {"Pb": {"Vzz_1e21_V_per_m2": -8.27, "asymmetry": 0.0}, "Ga1": {"Vzz_1e21_V_per_m2": -5.35, "asymmetry": 0.0, "Vzz_axis": "along c (towards a neighbouring O)", "isotope": "69Ga", "quadrupole_coupling_size_MHz": 22.1, "highest_NQR_line_MHz": 11.1}, "Ga2": {"Vzz_1e21_V_per_m2": -6.59, "asymmetry": 0.24, "Vzz_axis": "at 24° to its shortest bond (to O)", "isotope": "69Ga", "quadrupole_coupling_size_MHz": 27.2, "highest_NQR_line_MHz": 13.7}, "Ac": {"Vzz_1e21_V_per_m2": 15.5, "asymmetry": 0.33}, "O1": {"Vzz_1e21_V_per_m2": 6.64, "asymmetry": 0.0, "isotope": "17O", "quadrupole_coupling_size_MHz": 4.11, "highest_NQR_line_MHz": 1.23}, "O2": {"Vzz_1e21_V_per_m2": -6.96, "asymmetry": 0.94, "isotope": "17O", "quadrupole_coupling_size_MHz": 4.31, "highest_NQR_line_MHz": 1.15}, "O3": {"Vzz_1e21_V_per_m2": 5.2, "asymmetry": 0.79, "isotope": "17O", "quadrupole_coupling_size_MHz": 3.22, "highest_NQR_line_MHz": 0.881}}}, "ground_state": {"method": "r²SCAN", "program": "dft", "energy_above_hull_meV_per_atom": 0, "magnetic_order": "none"}, "notes_on_the_results": {"notes": ["By Löwdin's projections, Ga1's p orbital along the axis of Vzz holds 0.46 electrons, and the two across it 0.43 each on average; Ga2's p orbital along the axis of Vzz holds 0.44 electrons, and the two across it 0.42 each on average. These counts move charge from anions to cations, so they compare only between sites with like neighbours, and to about 0.03 electron. In our tests an imbalance of under 0.2 electron followed the gradient poorly.", "Where the asymmetry is near 1, Vzz's sign and axis say little."]}, "run_times": {"this_property": ["r²SCAN single point with electric field gradients (23 atoms, 144 k-points): 92 s on 4 vCPUs (Intel Xeon).", "r²SCAN single point (23 atoms, 144 k-points): 1.7 min on 4 vCPUs (Intel Xeon).", "Together these used 13 vCPU-minutes."]}}